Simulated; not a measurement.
{"formula": "CaPu2Br6", "space_group": "C2/m", "property": "relaxed structure and formation energy", "method": {"name": "r²SCAN+rVV10", "program": "dft", "known_error": "On compounds of Pa to Cm in our tests, with or without rVV10, it missed over 50 measured formation enthalpies by 0.07 to 0.08 eV per atom and 147 volumes by 2.2% on average."}, "notes": ["DFT took every step of the relaxation. No distortion of lower symmetry was looked for, except any that an order of spins or orbitals brings, so the crystal may be unstable against one.", "The values with spin–orbit coupling rest on a further run, with no atom moved and the spins started along c. All the others leave it out. With Pa to Cm we haven't tested the coupling's effect on the formation energy against measurement, and it can differ much between functionals and between programs.", "The hull is built from a list of measured and predicted phases of these elements, in the same method. Most of those were relaxed by a learned potential and then loosely by DFT, which in a few left the potential's cell as it was.", "In our tests the cohesive energies of Th to Cm missed by up to 1 eV per atom.", "The density takes Pu's mass number as 244.", "A label such as Br1 counts that element's sites, in the structure's order.", "The formation energy is relative to fcc Ca, distorted δ-Pu (not its usual form, antiferromagnetic in r²SCAN+rVV10, unlike the real metal) and solid Br₂.", "Our list of phases has no other structure of this formula, so none was compared.", "A partly filled 5f shell has several states in r²SCAN, and a calculation can end in one that is up to 0.1 eV per atom above the lowest, with another gap and another ranking of the magnetic orders. In our tests, r²SCAN put plutonium's dihalides, Pu₂Cl₅ and Pu₂Br₅ 50 to 150 meV per atom below mixtures of the metal and the trihalide. That is doubtful, since a study of the phase diagram of Pu and PuCl₃ found no lower chloride (Los Alamos report LADC-5728).", "The moments on plutonium are the spins alone, without the orbital moment, which opposes the spin and is usually as large or larger. The real moments on plutonium, and their order, may be quite different, or they may vanish. With five 5f electrons plutonium's real moment is about 1 μB at most, and with six it is zero, so a larger spin here doesn't mean a larger real moment.", "Plutonium has no stable isotope, so this crystal is radioactive.", "With spin–orbit coupling a gap in r²SCAN+rVV10 is usually too narrow, so it needn't be nearer the real one than the gap without.", "r²SCAN+rVV10 can choose the wrong magnetic order, or give one to a crystal that really has none."], "caution": "Some of these results are doubtful; see the notes after them.", "values": {"formation_energy_eV_per_atom": -1.965, "energy_above_hull_meV_per_atom": 12, "cohesive_energy_eV_per_atom": 4.02, "band_gap_eV": 0.16, "gap_is_direct": false, "least_direct_gap_eV": 0.2, "density_g_per_cm3": 5.8, "volume_Å3_per_atom": 32.03, "magnetic_order": "ferromagnetic", "kind_of_order_is_decided_in_this_method": false, "net_moment_μB_per_formula_unit": 12.0, "formation_energy_with_spin_orbit_eV_per_atom": -1.889, "band_gap_with_spin_orbit_eV": 0.0, "dimensions_of_bonding": 3, "is_polar": false, "nearest_neighbours_Å": {"Ca–Br": 2.88, "Pu–Br": 2.98}, "neighbours": {"Ca": "6 Br (2 at 2.88 and 4 at 2.89 Å) [CaBr₆ octahedron, angles 84 to 96°]", "Pu": "7 Br at 2.98 to 3.16 Å", "Br1": "1 Ca at 2.88 Å and 3 Pu (2 at 3.09 and 1 at 3.16 Å)", "Br2": "3 Pu (2 at 2.98 and 1 at 3.02 Å)", "Br3": "2 Ca at 2.89 Å and 1 Pu at 3.10 Å"}, "lowest_mixture_of_other_formulas": [{"formula": "Pu3Br7", "space_group": "P6_3mc", "share_of_atoms": 0.635, "formation_energy_eV_per_atom": -1.907, "structure_is_from": "Alexandria"}, {"formula": "CaBr2", "space_group": "R-3m", "share_of_atoms": 0.333, "formation_energy_eV_per_atom": -2.298, "structure_is_from": "Alexandria"}, {"formula": "Pu", "share_of_atoms": 0.032}], "energy_above_that_mixture_meV_per_atom": 12}, "structure": {"cell": {"a": 17.324, "b": 4.303, "c": 7.735, "beta": 89.36}, "sites": [["Ca", "2a", 0, 0, 0], ["Pu", "4i", 0.3047, 0, 0.7261], ["Br", "4i", 0.1663, 0, -0.0047], ["Br", "4i", 0.1558, 0, 0.526], ["Br", "4i", 0.4831, 0, 0.7537]], "relaxed_in": "r²SCAN+rVV10", "before_relaxation": {"source": "a calculated one from the Alexandria database", "space_group": "C2/m", "cell": {"a": 18.648, "b": 4.22, "c": 8.568, "beta": 103.27}, "sites": [["Ca", "2a", 0, 0, 0], ["Pu", "4i", 0.324, 0, 0.6629], ["Br", "4i", 0.162, 0, 0.0829], ["Br", "4i", 0.162, 0, 0.573], ["Br", "4i", 0.4921, 0, 0.7621]]}}, "notes_on_the_results": {"notes": ["The crystal's relaxation moved far from the starting structure.", "Through its 6 Br, Ca shares edges with 2 Ca and 4 Pu, and corners with 2 Pu. Through its 7 Br, Pu shares edges with 2 Ca and 6 Pu, and a corner with 1 Ca.", "The crystal's strongest bonds, judged by their lengths, formed layers before its relaxation, and now form a three-dimensional network. A bond that joins them, Pu–Br, has shortened from 5.20 to 3.16 Å.", "Started from a learned potential's guess instead, DFT relaxes the crystal into another form, which isn't clearly lower.", "The CaBr₂ in the mixture lies 7 meV per atom below a measured form, which is in space group Pnnm (COD 4031227).", "The magnetic order is undecided, since the lowest states are too close to rank with confidence.", "The gap depends on the order: in r²SCAN+rVV10 and on the same k-points, another state, with opposed spins and no net moment, has a gap that is 0.05 eV wider.", "The band gap is indirect, from a point near k = (0, 0.42, 0) to Γ. Both edges of the gap belong to the majority spin. The least direct gap within one spin lies at Γ. r²SCAN puts the filled 5f levels of plutonium too high and the empty ones too low, so the real gap may be much wider than r²SCAN's, as it was by 1.5 to 2 eV in our tests of three dioxides. Here k is in the reciprocal axes of the conventional cell.", "With spin–orbit coupling it has no gap, as the valence and conduction bands, of both spins together, overlap by at least 0.06 eV."]}, "run_times": {"relaxation_and_ground_state": ["The learned potential PET-OMat, first guess at the structure, which DFT may not use (9 atoms): 10 s on 4 vCPUs (AMD EPYC).", "r²SCAN+rVV10 single point, 2 runs (9 atoms, 36 k-points, spin-polarised): 2.1 to 3.4 min each on 4 vCPUs (Intel Xeon).", "r²SCAN+rVV10 single point, 41 runs (spin-polarised): from 12 s (9 atoms, 108 k-points, light settings) to 4.6 min (36 atoms, 40 k-points, light settings) on 16 vCPUs, summing to 39 min.", "r²SCAN+rVV10 relaxation, 7 runs (spin-polarised): from 39 s (9 atoms, 36 k-points, 2 steps) to 15 min (9 atoms, 60 k-points, 11 steps) on 16 vCPUs (Intel Xeon), summing to 28 min.", "r²SCAN+rVV10 relaxation, with its SCF unconverged (9 atoms, 60 k-points, spin-polarised): 96 s on 16 vCPUs (Intel Xeon).", "r²SCAN+rVV10 single point with band energies, 3 runs (9 atoms, spin-polarised): from 68 s (48 k-points, bands at 13 k-points) to 83 s (160 k-points, bands at 138 k-points) on 16 vCPUs (Intel Xeon), summing to 3.8 min.", "r²SCAN+rVV10+SOC single point with band energies (9 atoms, 48 k-points, bands at 13 k-points): 4.0 min on 16 vCPUs (Intel Xeon).", "Together these used 21 vCPU-hours."]}}